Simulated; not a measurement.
{"formula": "PdSbO4", "space_group": "P2/c", "property": "band gap", "method": {"name": "HSE06, without phonons or spin–orbit coupling", "program": "dft", "known_error": "In our one test on a magnet of a 4d or 5d metal HSE06's gap was about 2 eV wider than the measured one, and in 44 magnetic insulators of 3d metals it missed by 0.7 eV on average."}, "notes": ["Whether the gap is direct is judged in the zone of the magnetic cell, which is twice as large as the crystal's primitive cell and folds its bands.", "Spin–orbit coupling, which is left out, may change this gap.", "The remaining notes are on the crystal's structure and ground state.", "r²SCAN can choose the wrong magnetic order, or give one to a crystal that really has none."], "caution": "Some of these results are doubtful; see the notes after them.", "structure": {"cell": {"a": 4.647, "b": 5.758, "c": 5.177, "beta": 93.55}, "sites": [["Pd", "2e", 0, 0.1539, 0.25], ["Sb", "2f", 0.5, 0.6548, 0.25], ["O", "4g", 0.2386, 0.114, 0.5818], ["O", "4g", 0.2758, 0.3941, 0.0641]], "relaxed_in": "r²SCAN", "starting_structure": "a calculated one from the Open Quantum Materials Database"}, "values": {"band_gap_eV": 1.28, "gap_type": "indirect", "least_direct_gap_eV": 1.37, "band_gap_with_spin_orbit_eV": null, "sizes_of_the_largest_moments_within_atomic_spheres_μB": {"Pd": 0.6}}, "ground_state": {"method": "r²SCAN", "program": "dft", "energy_above_hull_meV_per_atom": 43, "band_gap_eV": 0.16, "band_gap_with_spin_orbit_eV": 0.16, "magnetic_order": "antiferromagnetic"}, "notes_on_the_results": {"notes": ["HSE06 can hold up moments and open a false gap in a compound of a 4d or 5d metal that is really a metal, as many ruthenates and molybdates are.", "HSE06 with spin–orbit coupling isn't set up here for magnets. The change that the coupling makes in r²SCAN would leave a gap of 1.28 eV, but what it does to this partly filled shell there needn't hold in HSE06.", "The remaining notes are on the crystal's structure and ground state.", "The crystal lies 43 meV per atom above another structure of this formula, one from OQMD in space group I4_1md."]}, "run_times": {"this_property": ["HSE06 single point with band energies, 5 runs (24 atoms, 24 k-points, spin-polarised): from 60 s (bands at 9 k-points) to 73 s (bands at 6 k-points) on 16 vCPUs (AMD EPYC), summing to 5.3 min."]}}